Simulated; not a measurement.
{"formula": "Ba8IrAgAu2", "space_group": "P2/m", "property": "plasma frequency and Fermi velocity", "method": {"name": "r²SCAN", "program": "The DFT code and BoltzTraP2 26.3.1", "known_error": "In our tests on 28 metals, its plasma frequencies missed the measured ones by 13% in the median and were mostly too high, most of all in the magnets Fe and FeSn, at 1.7 and 2.6 times the measured."}, "notes": ["BoltzTraP2 interpolated the bands from 292 irreducible k-points. The sums over the Fermi surface are at 300 K, without spin–orbit coupling. The plasma frequency is Drude's, unscreened. All electrons are taken to have one mean free path λ, which isn't calculated. Correlations that make electrons heavier are left out."], "structure": {"cell": {"a": 7.662, "b": 9.625, "c": 7.752, "beta": 90.09}, "sites": [["Ba", "2m", 0.2723, 0, 0.7065], ["Ba", "2n", 0.2942, 0.5, 0.6835], ["Ba", "4o", 0.2052, 0.2293, 0.1847], ["Ir", "1a", 0, 0, 0], ["Ag", "1b", 0, 0.5, 0], ["Au", "2l", 0.5, 0.2443, 0.5]], "relaxed_in": "r²SCAN", "starting_structure": "a calculated one from the Alexandria database"}, "values": {"plasma_frequency_eV": 1.92, "rms_fermi_velocity_1e5_m_per_s": 3.36, "resistivity_times_mean_free_path_1e-16_ohm_m2": 46.7, "lowest_plasma_frequency_eV": 1.86, "highest_plasma_frequency_eV": 2.03, "resistivity_times_mean_free_path_along_best_axis_1e-16_ohm_m2": 41.5, "resistivity_times_mean_free_path_along_worst_axis_1e-16_ohm_m2": 53.7}, "ground_state": {"method": "r²SCAN", "program": "dft", "energy_above_hull_meV_per_atom": 8, "magnetic_order": "none"}, "notes_on_the_results": {"notes": ["The plasma frequency is 2.03 eV along [10−1], 1.87 at 2° from [101] and 1.86 along b, with a root mean square of 1.92. On their own k-mesh, these sums have 0.60 states per eV and atom at the Fermi level.", "The resistivity times λ is 41.5 × 10⁻¹⁶ Ω m² at 6° from [10−1], 46.5 at 7° from [101] and 53.7 along b, with a harmonic mean of 46.7."]}, "run_times": {"this_property": ["r²SCAN single point with band energies, 5 runs (12 atoms, 90 k-points): from 22 s (bands at 48 k-points) to 72 s (bands at 320 k-points) on 16 vCPUs (Intel Xeon), summing to 4.0 min.", "BoltzTraP2, band interpolation and Boltzmann transport, 3 runs (12 atoms): from 2 s (6 bands, 292 irreducible k-points) to 3 s (7 bands, 114 irreducible k-points) on 4 vCPUs (Intel Xeon), summing to 8 s.", "Together these used 65 vCPU-minutes."]}}